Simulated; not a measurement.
{"formula": "LaGaTe2", "space_group": "R-3m", "property": "refractive index and optical absorption", "method": {"name": "r²SCAN+rVV10 by independent particles, moved to HSE06's gap, without excitons, local fields, phonons or spin–orbit coupling", "program": "dft", "known_error": "In our tests on 54 crystals with direct gaps over 1.2 eV, it missed the refractive index measured below the gap by 3% on average, while Abbe numbers were about a quarter too high, and absorption near the edge was often only half the measured."}, "notes": ["r²SCAN+rVV10 misplaces the f levels of La, so the transitions from or to them are unreliable.", "Coordinates of k are in the reciprocal axes of the conventional cell.", "The remaining notes are on the crystal's structure and ground state.", "Without spin–orbit coupling, a narrow gap in r²SCAN+rVV10 of a compound of Sb, Te, Hg or Tl can be too wide as well as too narrow."], "caution": "Some of these results are doubtful; see the notes after them.", "values": {"refractive_index_at_long_wavelengths": 3.2, "electronic_permittivity": 10.2, "refractive_index_at_589_nm": 3.98, "refractive_index_at_589_nm_by_polarisation": {"across c": 3.99, "along c": 3.97}, "birefringence_at_long_wavelengths": 0.02, "birefringence_at_589_nm": 0.022, "abbe_number": null, "onset_of_direct_absorption_at_1_per_μm_eV": 1.9, "onset_above_band_gap_eV": 1.19, "onset_of_direct_absorption_at_10_per_μm_eV": 2.41, "direct_absorption_at_589_nm_per_μm": 3.7, "efficiency_of_an_ideal_solar_cell_0.5_μm_thick_by_direct_absorption_percent": 6.3}, "structure": {"cell": {"a": 4.549, "c": 22.694}, "sites": [["La", "3a", 0, 0, 0], ["Ga", "3b", 0, 0, 0.5], ["Te", "6c", 0, 0, 0.2507]], "relaxed_in": "r²SCAN+rVV10", "starting_structure": "a calculated one from the Alexandria database"}, "ground_state": {"method": "r²SCAN+rVV10", "program": "dft", "energy_above_hull_meV_per_atom": 156, "magnetic_order": "none"}, "notes_on_the_results": {"notes": ["Every transition is moved up by 0.21 eV, which makes the least direct gap 1.80 eV, as in HSE06. The band gap in HSE06 is 0.71 eV, and without phonons nothing is absorbed between the two.", "The transition across r²SCAN+rVV10's least direct gap, at the zone-boundary point k = (0, 0, 1.5), is allowed: its Kane energy 2|p|²/m is 1.41 eV, as a mean over polarisations (2.1 across c and 0.00 along c). That is summed over the 2 transitions within about 0.03 eV of the lowest.", "The polarisations' onsets lie close together: their spread, from where one reaches 1 per μm to where all do, is 0.01 eV.", "Up to 9 eV, the mean ε₂, smoothed by 0.1 eV, has a peak of 20 at 3.9 eV.", "Light of 589 nm lies above the direct gap, so the index there is the real part of a complex one, which we haven't tested and which can change fast with the wavelength. The mean index rises by 0.6724 from 656 to 486 nm, for an Abbe number of 4.4, which doesn't count, since the crystal absorbs at or near those wavelengths.", "Sunlight (AM1.5G) offers 60.3 mA/cm² above the band gap of 0.71 eV, of which a film 500 nm thick on a mirror, with no reflection at its front, absorbs 17.3 by direct transitions. With only the radiative loss of a perfect absorber with that gap, a film's efficiency would be 6.3%. With so indirect a gap a real film also absorbs with a phonon's help, as silicon does, and could be far more efficient.", "Spin–orbit coupling, which is left out, narrows the least direct gap by 0.12 eV, and may move the onsets by as much.", "The onsets share the error of HSE06's gap. In our tests on 27 semiconductors to which it gave under 1 eV, HSE06 missed the measured gap by 0.2 eV on average.", "The remaining notes are on the crystal's structure and ground state.", "Another structure of this formula, one from Alexandria in space group P2_1/m, lies 132 meV per atom below the crystal."]}, "run_times": {"this_property": ["HSE06 single point with band energies (4 atoms, 108 k-points, bands at 2 k-points): 12 s on 16 vCPUs (AMD EPYC).", "r²SCAN+rVV10 single point with independent-particle optics (4 atoms, 256 k-points, 64 bands, k·p interpolation between the k-points): 37 s on 4 vCPUs (AMD EPYC).", "r²SCAN+rVV10 single point with independent-particle optics (4 atoms, 256 k-points, 1 k-point for the optics, 21 empty bands): 13 s on 4 vCPUs (AMD EPYC).", "Together these used 6.5 vCPU-minutes."]}}